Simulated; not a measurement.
{"formula": "In2HfTeO8", "space_group": "Cmmm", "property": "spin–orbit splittings at the band edges", "method": {"name": "r²SCAN with spin–orbit coupling", "program": "dft", "known_error": "In our tests on 11 semiconductors with no atom heavier than tellurium, r²SCAN's split-off energies were typically 5% under the measured ones (in Carrier and Wei, arXiv:cond-mat/0403409), while its gaps are usually too narrow, and its spin splittings have had only one test against measurement (Sakano et al., arXiv:1205.3005)."}, "notes": ["The bands, and so the gap, were made self-consistent with spin–orbit coupling, with no atom moved.", "The crystal has an inversion, which with time reversal keeps every level twofold, so no band's spins are split.", "The remaining notes are on the crystal's structure and ground state.", "The gap of an oxide of Zn, Cd, In or tetravalent Sn in r²SCAN is often half the real one."], "values": {"r²SCAN_gap_without_the_coupling_eV": 1.96, "r²SCAN_gap_with_the_coupling_eV": 1.97, "valence_top_at": "Γ", "conduction_bottom_at": "Γ", "valence_spin_splitting_meV": 0, "valence_spin_splitting_coefficient_α_eV_Å": 0, "conduction_spin_splitting_meV": 0, "conduction_spin_splitting_coefficient_α_eV_Å": 0}, "structure": {"cell": {"a": 6.725, "b": 6.937, "c": 6.439}, "sites": [["In", "4k", 0, 0, 0.2502], ["Hf", "2b", 0.5, 0, 0], ["Te", "2c", 0.5, 0, 0.5], ["O", "4g", 0.2008, 0, 0], ["O", "4h", 0.2139, 0, 0.5], ["O", "8n", 0, 0.3179, 0.2703]], "relaxed_in": "r²SCAN", "starting_structure": "a calculated one from the Alexandria database"}, "ground_state": {"method": "r²SCAN", "program": "dft", "energy_above_hull_meV_per_atom": 78, "magnetic_order": "none"}, "notes_on_the_results": {"notes": ["Without the coupling, neither edge is a threefold level that lies clear of the other bands, so no split-off energy is given."]}, "run_times": {"this_property": ["r²SCAN+SOC single point with band energies (12 atoms, 72 k-points, with a search for the band edges over many further k-points): 11 s on 16 vCPUs (AMD EPYC)."]}}